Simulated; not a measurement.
{"formula": "ZrPdZn2", "space_group": "F-43m", "property": "orbital make-up of the electronic states", "method": {"name": "r²SCAN, with Löwdin's projections of the states", "program": "our DFT code", "known_error": "In our tests on 61 crystals, our DFT code and VASP agreed within 0.05 eV on a centre and 1 point on a share nine times in ten, but another choice of orbitals often changes a share by 10 to 60% of itself, and typically moves a centre by 0.1 eV, or by 0.3 for an early metal's d and 0.7 for a metal's p."}, "notes": ["Our DFT code projects the states on free atoms' orbitals, made orthogonal by Löwdin's method, and our own script averages over energy, so counts and shares are approximate.", "A shell's centre is the mean energy of the middle 80% of its filled states, over all its element's atoms, and its marks are the means around their 10% and 90% points. Its count includes its share of the bonds, so a formally empty shell has one too.", "In our tests against measurement (in arXiv:1505.05245 and arXiv:2007.11150), r²SCAN put the d states of Zn and Cd 1.6 to 3.2 eV too high.", "Energies are from the Fermi level, and states are counted down to −12 eV, or −17 for Zr 4d and Zn 3d. A shell may have gaps between its marks, so its centre is a mean and needn't be a level. Weight in a distant band can pull a mark far out, and the centre too.", "Densities of states are of both spins, and are converged to about 5%, except beside narrow peaks and in dips. Those at the Fermi level are averaged over about 0.1 eV, so beside a steep edge they take in its tail.", "The rest of the states lies in shells that aren't named, such as most elements' outer s, or in no orbital, as between the atoms. Most metals' empty p shells aren't projected on, so their neighbours' counts and shares take in part of that weight."], "values": {"filled_shells": {"Zr 4d": {"electrons_per_atom": 3.6, "centre_eV": -2.09, "lower_mark_eV": -5.8, "upper_mark_eV": -0.2}, "Pd 4d": {"electrons_per_atom": 9.3, "centre_eV": -3.43, "lower_mark_eV": -4.8, "upper_mark_eV": -2.2}, "Zn 3d": {"electrons_per_atom": 10.0, "centre_eV": -7.31, "lower_mark_eV": -7.7, "upper_mark_eV": -6.8}}, "states_at_the_fermi_level_per_eV_per_atom": 0.37, "mean_states_per_eV_per_atom_in_ranges_from_the_fermi_level": {"−1.5 to 0 eV": 0.57, "−0.3 to 0 eV": 0.61, "0 to 0.3 eV": 0.22, "0 to 1.5 eV": 0.28}, "shares_at_the_fermi_level_percent": {"Zr 4d": 66, "Pd 4d": 9, "Zn 3d": 2, "the rest": 23}, "states_at_the_fermi_level_per_eV_per_atom_of_its_element": {"Zr 4d": 0.98, "Pd 4d": 0.14, "Zn 3d": 0.013}}, "structure": {"cell": {"a": 6.357}, "sites": [["Zr", "4a", 0, 0, 0], ["Pd", "4c", 0.25, 0.25, 0.25], ["Zn", "4b", 0.5, 0.5, 0.5], ["Zn", "4d", 0.75, 0.75, 0.75]], "relaxed_in": "r²SCAN", "starting_structure": "a calculated one from the Open Quantum Materials Database"}, "ground_state": {"method": "r²SCAN", "program": "our DFT code", "energy_above_hull_meV_per_atom": 33, "magnetic_order": "none"}, "notes_on_the_results": {"notes": ["Within 1.5 eV of the Fermi level the density of states, per eV and atom and averaged over about 0.1 eV, is highest (0.71) at −0.25 eV. It stays above half of that from −2.03 to +0.03 eV, which reaches beyond those 1.5 eV. Within 1.5 eV of the Fermi level it is lowest (0.14) at +0.30 eV."]}, "run_times": {"this_property": ["Our DFT code, r²SCAN single point with density of states (4 atoms, 10×10×10 k-mesh, 18×18×18 k-mesh for the density of states): 19 s on 4 vCPUs (AMD EPYC)."]}}